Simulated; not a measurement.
{"formula": "Rb2SnF6", "space_group": "P-3m1", "property": "band gap", "method": {"name": "HSE06, without phonons or spin–orbit coupling, but for the values that name the coupling", "program": "dft"}, "notes": ["HSE06's band edges were sought on its k-mesh, at points where the ground state's bands lie at or near their edges, and where its own levels pointed to a narrower gap. So a place that symmetry doesn't fix is usually taken from those bands, and is only rough.", "The change that spin–orbit coupling makes to the gap is from HSE06 made self-consistent with it.", "Coordinates of k are in the reciprocal axes of the conventional cell."], "caution": "The crystal's structure or ground state is in some doubt; see the notes after the results.", "structure": {"cell": {"a": 6.044, "c": 4.785}, "sites": [["Rb", "2d", "1/3", "2/3", 0.3001], ["Sn", "1a", 0, 0, 0], ["F", "6i", 0.1578, 0.8422, 0.7732]], "relaxed_in": "r²SCAN", "starting_structure": "a calculated one from the Materials Project"}, "values": {"band_gap_eV": 7.93, "gap_type": "indirect, but nearly direct", "valence_top_at": "near k = (0, 0.2, 0.32)", "conduction_bottom_at": "Γ", "least_direct_gap_eV": 7.94, "least_direct_gap_at": "Γ", "band_gap_with_spin_orbit_eV": 7.93, "least_direct_gap_with_spin_orbit_eV": 7.94}, "ground_state": {"method": "r²SCAN", "program": "dft", "energy_above_hull_meV_per_atom": 0, "band_gap_eV": 6.5, "band_gap_with_spin_orbit_eV": 6.5, "magnetic_order": "none"}, "notes_on_the_results": {"notes": ["The remaining notes are on the crystal's structure and ground state.", "Learned potentials relaxed some other structures of this formula and put them higher, and DFT didn't calculate them, so one may still be lower."], "on_the_method": {"known_error": "In our tests on 19 halides to which it gave over 6 eV, HSE06 was 2 eV narrower than the measured gap on average."}}, "run_times": {"this_property": ["HSE06 single point with band energies, 2 runs (9 atoms, 36 k-points): 11 s (bands at 1 k-point) and 12 s (bands at 4 k-points) on 16 vCPUs (Intel Xeon).", "HSE06+SOC single point with band energies (9 atoms, 36 k-points, bands at 1 k-point): 61 s on 16 vCPUs (Intel Xeon).", "Together these used 22 vCPU-minutes."]}}